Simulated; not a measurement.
{"formula": "Ca4Au3Ga", "space_group": "Pmm2", "property": "relaxed structure and formation energy", "method": {"name": "r²SCAN", "program": "dft", "known_error": "On alloys and other crystals with few anions or none in our tests, it missed measured formation enthalpies by 0.05 eV per atom and volumes by 1.5% on average. Its competing phases and elements may have used any of our builds. Put on one zero, their energies agreed within 0.13 meV per atom in nine of ten, but about one magnetic run in fifty ended in another state."}, "notes": ["A learned potential took the relaxation's first steps, and DFT finished it. No distortion of lower symmetry was looked for, except any that an order of spins or orbitals brings, so the crystal may be unstable against one.", "The values with spin–orbit coupling rest on a further run, with no atom moved. All the others leave it out.", "The hull is built from a list of measured and predicted phases of these elements, in the same method. Most of those were relaxed by a learned potential and then loosely by DFT, which in a few left the potential's cell as it was.", "In our tests the cohesive energies of 22 transition metals missed by 0.4 eV per atom on average, and a compound carries its elements' errors in proportion.", "The states at the Fermi level are averaged over about 0.1 eV.", "A label such as Ca1 counts that element's sites, in the structure's order.", "The formation energy is relative to fcc Ca, fcc Au and α-Ga.", "Our list of phases has no other structure of this formula, so none was compared."], "values": {"formation_energy_eV_per_atom": -0.749, "energy_above_hull_meV_per_atom": 25, "cohesive_energy_eV_per_atom": 3.43, "band_gap_eV": 0.0, "states_at_fermi_level_per_eV_per_atom": 0.64, "unenhanced_sommerfeld_coefficient_mJ_per_K2_per_mol_of_atoms": 1.5, "density_g_per_cm3": 6.72, "volume_Å3_per_atom": 25.37, "magnetic_order": "none", "formation_energy_with_spin_orbit_eV_per_atom": -0.758, "band_gap_with_spin_orbit_eV": 0.0, "states_at_fermi_level_with_spin_orbit_per_eV_per_atom": 0.62, "dimensions_of_bonding": 3, "is_polar": true, "nearest_neighbours_Å": {"Au–Ga": 2.74, "Au–Au": 2.88, "Ca–Au": 3.06}, "neighbours": {"Ca1": "3 Au (2 at 3.08 and 1 at 3.10 Å), 4 Ga at 3.14 Å and 8 Ca (4 at 3.88, 2 at 3.92 and 2 at 4.01 Å)", "Ca2": "5 Au (1 at 3.06 and 4 at 3.15 Å), 2 Ga at 3.11 Å and 8 Ca (4 at 3.84, 2 at 3.92 and 2 at 4.01 Å)", "Ca3": "7 Au (4 at 3.11, 2 at 3.18 and 1 at 3.22 Å) and 6 Ca (4 at 3.84 and 2 at 3.88 Å)", "Ca4": "6 Au (4 at 3.11 and 2 at 3.16 Å), 1 Ga at 3.24 Å and 6 Ca at 3.88 Å", "Au1 and Au2": "2 Au at 2.88 Å and 7 Ca at 3.06 to 3.18 Å", "Au3": "2 Ga at 2.74 Å (112° apart) and 7 Ca (2 at 3.08, 4 at 3.15 and 1 at 3.22 Å)", "Ga": "2 Au at 2.74 Å (112° apart) and 7 Ca (2 at 3.11, 4 at 3.14 and 1 at 3.24 Å)"}, "lowest_mixture_of_other_formulas": [{"formula": "Ca5Au4", "space_group": "P2_1/c", "share_of_atoms": 0.45, "formation_energy_eV_per_atom": -0.795, "structure_is_from": "the Materials Project"}, {"formula": "CaAu", "space_group": "P2_1/m", "share_of_atoms": 0.35, "formation_energy_eV_per_atom": -0.853, "structure_is_by_analogy": true}, {"formula": "Ca3Ga5", "space_group": "Cmcm", "share_of_atoms": 0.2, "formation_energy_eV_per_atom": -0.588, "structure_is_from": "the Materials Project"}], "energy_above_that_mixture_meV_per_atom": 25}, "structure": {"cell": {"a": 4.009, "b": 4.552, "c": 11.12}, "sites": [["Ca", "1a", 0, 0, 0], ["Ca", "1b", 0, 0.5, 0.2868], ["Ca", "1c", 0.5, 0, 0.4991], ["Ca", "1d", 0.5, 0.5, 0.7817], ["Au", "1a", 0, 0, 0.7217], ["Au", "1b", 0, 0.5, 0.5623], ["Au", "1c", 0.5, 0, 0.2098], ["Ga", "1d", 0.5, 0.5, 0.073]], "relaxed_in": "r²SCAN", "before_relaxation": {"source": "a calculated one from the Alexandria database", "space_group": "Pmm2", "cell": {"a": 4.014, "b": 4.571, "c": 11.292}, "sites": [["Ca", "1a", 0, 0, 0], ["Ca", "1b", 0, 0.5, 0.2879], ["Ca", "1c", 0.5, 0, 0.5], ["Ca", "1d", 0.5, 0.5, 0.7829], ["Au", "1a", 0, 0, 0.7245], ["Au", "1b", 0, 0.5, 0.5611], ["Au", "1c", 0.5, 0, 0.2138], ["Ga", "1d", 0.5, 0.5, 0.0702]]}}, "notes_on_the_results": {"notes": ["The relaxed crystal is itself among the listed phases, one from Alexandria.", "No lower state came from starting with parallel spins."]}, "run_times": {"relaxation_and_ground_state": ["The learned potential PET-MAD, first guess at the structure, which DFT may not use (8 atoms): 9 s on 4 vCPUs (Intel Xeon).", "r²SCAN single point, 5 runs (8 atoms): from 21 s (168 k-points, light settings) to 61 s (432 k-points) on 4 vCPUs (AMD EPYC), summing to 3.2 min.", "r²SCAN relaxation, 2 runs (8 atoms): 18 s (192 k-points, 5 steps) and 36 s (432 k-points, 6 steps) on 16 vCPUs (AMD EPYC).", "r²SCAN single point with band energies (8 atoms, 240 k-points, bands at 225 k-points): 12 s on 16 vCPUs (AMD EPYC).", "r²SCAN single point with density of states (8 atoms, 147 k-points, 1,176-point k-mesh for the density of states): 10 s on 16 vCPUs (AMD EPYC).", "r²SCAN+SOC single point with density of states (8 atoms, 147 k-points, 1,176-point k-mesh for the density of states): 44 s on 16 vCPUs (AMD EPYC).", "Together these used 45 vCPU-minutes."]}}